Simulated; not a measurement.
{"formula": "AgSnGeO5", "space_group": "C2/c", "property": "effective masses", "method": {"name": "r²SCAN without spin–orbit coupling or phonons, as the bare bands' conductivity masses, averaged over each edge's carriers at 300 K", "program": "The DFT code and BoltzTraP2 26.3.1"}, "notes": ["A carrier's mass is the harmonic mean over directions.", "The distance to the next band is the least at one k-point, among the states within 0.1 eV of the edge.", "The moments are held in their order, which a real crystal may have lost at 300 K. Another order, even of nearly the same energy, can halve or double a heavy mass.", "The remaining notes are on the crystal's structure and ground state.", "r²SCAN can choose the wrong magnetic order, or give one to a crystal that really has none."], "caution": "Some of these results are doubtful; see the notes after them.", "structure": {"cell": {"a": 6.484, "b": 9.037, "c": 7.499, "beta": 113.47}, "sites": [["Ag", "4e", 0, 0.3231, 0.25], ["Sn", "4a", 0, 0, 0], ["Ge", "4e", 0, 0.6863, 0.25], ["O", "4e", 0, 0.0886, 0.25], ["O", "8f", 0.1372, 0.1957, 0.6425], ["O", "8f", 0.1783, 0.4298, 0.9305]], "relaxed_in": "r²SCAN", "starting_structure": "a calculated one from the Alexandria database"}, "values": {"electron_mass_mₑ": 10, "electron_masses_by_direction_mₑ": {"at 3° from the normal to the bc plane": 7.3, "along b": 8.4, "at 3° from c": 29}, "electron_density_of_states_mass_mₑ": 7.8, "effective_density_of_conduction_states_at_300_K_per_cm3": 5.5e+20, "distance_to_the_next_conduction_band_of_its_spin_eV": 0.0, "hole_mass_mₑ": 5.8, "hole_masses_by_direction_mₑ": {"at 7° from the normal to the bc plane": 3.0, "along b": 7.0, "at 7° from c": 22}, "hole_density_of_states_mass_mₑ": 7.8, "effective_density_of_valence_states_at_300_K_per_cm3": 5.4e+20, "distance_to_the_next_valence_band_of_its_spin_eV": 0.0}, "ground_state": {"method": "r²SCAN", "program": "dft", "energy_above_hull_meV_per_atom": 62, "magnetic_order": "antiferromagnetic"}, "notes_on_the_results": {"notes": ["The gap of these bands, 0.86 eV, is well under HSE06's, 2.18, so their edges may be other states than the real ones, or have other shapes.", "The magnetic cell is twice as large as the crystal's primitive cell. That folds the bands, so the next band can be the same one, brought from another wavevector.", "The remaining notes are on the crystal's structure and ground state.", "Without a U, the gap in r²SCAN of a compound with moments on an open d shell can be several times too narrow."], "on_the_method": {"known_error": "We have no test on magnets or on bands as narrow as its electrons' and holes', whose masses depend strongly on the functional, and whose real carriers often hop as small polarons."}}, "run_times": {"this_property": ["r²SCAN single point with band energies, 5 runs (32 atoms, 96 k-points, spin-polarised): from 39 s (bands at 50 k-points) to 2.4 min (bands at 320 k-points) on 16 vCPUs (AMD EPYC), summing to 7.8 min.", "BoltzTraP2, band interpolation and Boltzmann transport (32 atoms, 12 bands, 411 irreducible k-points): 6 s on 4 vCPUs (AMD EPYC).", "Together these used 2.1 vCPU-hours."]}}